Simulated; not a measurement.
{"formula": "RbBa2Ni2F9", "space_group": "R3m", "property": "orbital make-up of the electronic states", "method": {"name": "r²SCAN+U (U = 2.4 eV on Ni), with Löwdin's projections of the states", "program": "our DFT code", "known_error": "In our tests on eleven compounds of Cr to Ni, VASP's U, which acts on other orbitals than our DFT code's, gave the d states 1 to 9 points more of the valence edge, in one made the lowest empty state another band's, and moved the d states' centre up by up to 0.4 eV and the anion's p down by up to 0.6 in the five where those were compared, while another choice of orbitals often changes a share by 10 to 60% of itself."}, "notes": ["Our DFT code projects the states on free atoms' orbitals, made orthogonal by Löwdin's method, and our own script averages over energy, so counts and shares are approximate.", "A shell's centre is the mean energy of the middle 80% of its filled states, over all its element's atoms, and its marks are the means around their 10% and 90% points. Its count includes its share of the bonds, so a formally empty shell has one too.", "What a shell has below the lowest energy that is counted, as in the 2s bands of N, O and F, is left out, so its count can be short.", "Energies are from the valence-band top, and states are counted down to −12 eV, or −17 for Rb 4p and Ba 5p. A shell may have gaps between its marks, so its centre is a mean and needn't be a level. Weight in a distant band can pull a mark far out, and the centre too.", "The U lowers the filled states of the shell that it acts on and raises the empty ones, so these figures depend on its size.", "The shares of the highest filled and the lowest empty state are means over any states that are degenerate with them. Those within 0.3 eV can differ, since a flatter band nearby can outweigh that state.", "The rest of the states lies in shells that aren't named, such as most elements' outer s, or in no orbital, as between the atoms. Most metals' empty p shells aren't projected on, so their neighbours' counts and shares take in part of that weight.", "The empty d shell of Ba is projected on for the shares, and not for the counts.", "The d shell of Ba is wide enough to take in part of the neighbours' states, so its weight in the filled states can be too high.", "These states are calculated without spin–orbit coupling, which would split Ba 5p and Rb 4p.", "The remaining notes are on the crystal's structure and ground state.", "In our tests on five chlorides and bromides, the gap in r²SCAN with a U was up to 1.5 eV too narrow. We have tested no fluoride, whose gap may be several eV too narrow.", "r²SCAN+U can choose the wrong magnetic order, or give one to a crystal that really has none."], "values": {"filled_shells": {"Rb 4p": {"electrons_per_atom": 6.0, "centre_eV": -7.65, "lower_mark_eV": -7.7, "upper_mark_eV": -7.1}, "Ba 5p": {"electrons_per_atom": 5.9, "centre_eV": -9.71, "lower_mark_eV": -9.9, "upper_mark_eV": -8.6}, "Ni 3d": {"electrons_per_atom": 8.2, "centre_eV": -1.47, "lower_mark_eV": -4.3, "upper_mark_eV": -0.1}, "F 2p": {"electrons_per_atom": 5.8, "centre_eV": -2.36, "lower_mark_eV": -4.2, "upper_mark_eV": -0.8}}, "shares_within_0.3_eV_of_the_valence_band_top_percent": {"Ni 3d": 64, "F 2p": 35, "the rest": 1}, "shares_within_0.3_eV_of_the_conduction_band_bottom_percent": {"Ni 3d": 87, "F 2p": 9, "Ba 5d": 1, "the rest": 3}, "shares_of_the_highest_filled_state_percent": {"Ni 3d": 64, "F 2p": 35}, "shares_of_the_lowest_empty_state_percent": {"Ni 3d": 87, "F 2p": 6, "Ba 5d": 2, "the rest": 5}}, "structure": {"cell": {"a": 5.787, "c": 20.94}, "sites": [["Rb", "3a", 0, 0, 0], ["Ba", "3a", 0, 0, 0.2152], ["Ba", "3a", 0, 0, 0.421], ["Ni", "3a", 0, 0, 0.6072], ["Ni", "3a", 0, 0, 0.8243], ["F", "9b", 0.1622, 0.8378, 0.5457], ["F", "9b", 0.1628, 0.8372, 0.3195], ["F", "9b", 0.1685, 0.8315, 0.7773]], "relaxed_in": "r²SCAN+U (U = 2.4 eV on Ni)", "starting_structure": "a calculated one from the Alexandria database"}, "ground_state": {"method": "r²SCAN+U", "program": "our DFT code", "energy_above_hull_meV_per_atom": 3, "magnetic_order": "ferrimagnetic"}, "notes_on_the_results": {"notes": ["The highest energy at which Rb 4p holds most of the states is −7.49 eV, and the next band begins 2.20 eV above that. The highest energy at which Ba 5p holds most of the states is −9.44 eV, and the next band begins 1.65 eV above that.", "The remaining notes are on the crystal's structure and ground state.", "Its opposed Ni moments are equal, as in an antiferromagnet, and it counts as ferrimagnetic only because no symmetry relates their sites."]}, "run_times": {"this_property": ["Our DFT code, r²SCAN+U single point with density of states, 2 runs (14 atoms, 5×5×5 k-mesh, 12×12×12 k-mesh for the density of states, spin-polarised): 1.7 min each on 16 vCPUs (Intel Xeon).", "Of these, the runs added for the analysis of the shells (methods run: r²SCAN+U) used 27 vCPU-minutes.", "Of these, the runs added for the analysis of the band edges (methods run: r²SCAN+U) used 28 vCPU-minutes.", "A calculation may also rest on runs that weren't added for it."]}}